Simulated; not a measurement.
{"formula": "La2IrPd", "space_group": "Amm2", "property": "electric field gradients and quadrupole couplings", "method": {"name": "r²SCAN", "program": "our DFT code", "known_error": "These runs use's own PAW data, which differ from the ground state's."}, "notes": ["The gradients are for atoms at rest. Vzz is the tensor's principal value of largest size. A coupling is the size of eQVzz/h, for the isotope's tabulated quadrupole moment Q (Stone, IAEA, INDC(NDS)-0833, 2021). A site's number counts its element's sites in the structure's order.", "Spin–orbit coupling is left out, which can move the gradients at and beside Ir. In our tests it moved some heavy elements' by next to nothing, and Bi's in Bi₂Se₃ by over half."], "caution": "Some of these results are doubtful; see the notes after them.", "values": {"sites": {"La1": {"Vzz_1e21_V_per_m2": -0.91, "asymmetry": 0.46, "isotope": "139La", "quadrupole_coupling_size_MHz": 4.55, "highest_NQR_line_MHz": 0.953}, "La2": {"Vzz_1e21_V_per_m2": 5.59, "asymmetry": 0.23, "isotope": "139La", "quadrupole_coupling_size_MHz": 27.9, "highest_NQR_line_MHz": 5.94}, "Ir": {"Vzz_1e21_V_per_m2": 8.95, "asymmetry": 0.53, "Vzz_axis": "along b", "isotope": "191Ir", "quadrupole_coupling_size_MHz": 177, "highest_NQR_line_MHz": 92.4}, "Pd": {"Vzz_1e21_V_per_m2": 6.82, "asymmetry": 0.11, "isotope": "105Pd", "quadrupole_coupling_size_MHz": 109, "highest_NQR_line_MHz": 32.6}}}, "structure": {"cell": {"a": 4.445, "b": 3.998, "c": 11.072}, "sites": [["La", "2a", 0, 0, 0], ["La", "2b", 0.5, 0, 0.2742], ["Ir", "2a", 0, 0, 0.7327], ["Pd", "2b", 0.5, 0, 0.5542]], "relaxed_in": "r²SCAN", "starting_structure": "a calculated one from the Open Quantum Materials Database"}, "ground_state": {"method": "r²SCAN", "program": "our DFT code", "energy_above_hull_meV_per_atom": 23, "magnetic_order": "none"}, "notes_on_the_results": {"notes": ["By Löwdin's projections in our DFT code, Ir's d orbitals hold 8.18 electrons, and dxy + dx²−y² − (dxz + dyz)/2 − dz² is −0.05, with z along the axis of Vzz. These counts move charge from anions to cations, so they compare only between sites with like neighbours, and to about 0.03 electron. A positive imbalance makes Vzz more positive, but uneven p orbitals, which aren't counted, often outweigh it.", "The gradient at Pd is what is left of large parts that cancel. In our repeats of gradients over 0.3 × 10²¹ V/m² that passed our other checks, our DFT code's and VASP's sizes differed by over a quarter at 3 of 36 sites of Pd.", "The gradient at Ir is less sure than the known error says.", "At La1, La2 and Pd, a coarser mesh of k-points may change the gradient by up to a quarter, or by 0.04 × 10²¹ V/m² where it is small.", "The remaining notes are on the crystal's structure and ground state.", "The crystal lies 23 meV per atom above another structure of this formula, one from OQMD in space group P2_1/m."]}, "run_times": {"this_property": ["Our DFT code, r²SCAN single point with electric field gradients (4 atoms, 10,200 k-points): 79 s on 16 vCPUs (Intel Xeon).", "Our DFT code, r²SCAN single point with electric field gradients on a coarser k-mesh as a check (4 atoms, 3,900 k-points): 69 s on 4 vCPUs (Intel Xeon).", "Our DFT code, r²SCAN single point (4 atoms, 2,112 k-points): 69 s on 4 vCPUs (AMD EPYC).", "Together these used 30 vCPU-minutes."]}}